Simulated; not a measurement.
{"formula": "TlBr", "space_group": "Pm-3m", "property": "the elastic constants, and the bulk, shear and Young's moduli", "method": {"name": "small strains, starting from the crystal as relaxed in rVV10", "program": "VASP 6.6.1", "run_in": "rVV10", "as_run": ["VASP strained the relaxed crystal, in rVV10."], "in_general": "The cell is strained slightly along each independent direction, its atoms are relaxed, and the elastic constants are read from the stresses, in the ground state's own method and magnetic order. The moduli are Hill's means for a dense polycrystal at 0 K. They say how a perfect crystal gives at first, and nothing of when it yields or breaks. Our DFT code, VASP or ABINIT gives the forces and stresses, and our own scripts fit the constants to them. Outside our DFT code they also relax the atoms, and they correct VASP's stress for its cutoff."}, "notes": ["VASP strained the relaxed crystal, in rVV10."], "structure": {"cell": {"a": 4.002}, "sites": [["Tl", "1a", 0, 0, 0], ["Br", "1b", 0.5, 0.5, 0.5]], "relaxed_in": "rVV10", "starting_structure": "a measured one from the Crystallography Open Database"}, "values": {"bulk_modulus_in_GPa": 27, "shear_modulus_in_GPa": 11, "Young's_modulus_in_GPa": 28}, "notes_on_the_results": {"notes": ["Elastic constants in GPa (atoms relaxed under strains of about 1%): C₁₁ = 43.5, C₁₂ = 19.0, C₄₄ = 9.6.", "A polycrystal, by Hill's mean: bulk modulus 27.1 GPa, shear modulus 10.6 GPa, Young's modulus 28.1 GPa, Poisson's ratio 0.33."]}, "run_times": {"this_calculation": ["The learned potential PET-OMat, finite-difference Hessian to precondition DFT's relaxation, 2 runs (2 atoms): 1 s each on 4 vCPUs (AMD EPYC).", "VASP, rVV10 relaxation in a fixed cell for the elastic constants, 2 runs (2 atoms, 7×7×7 k-mesh, 1 step): 15 to 42 s each on 16 vCPUs (AMD EPYC).", "Together these used 15 vCPU-minutes."]}}